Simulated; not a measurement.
{"formula": "ZrCu2Ga2", "space_group": "I4/mmm", "property": "orbital make-up of the electronic states", "method": {"name": "r²SCAN, with Löwdin's projections of the states", "program": "our DFT code", "known_error": "In our tests on 61 crystals, our DFT code and VASP agreed within 0.05 eV on a centre and 1 point on a share nine times in ten, but another choice of orbitals often changes a share by 10 to 60% of itself, and typically moves a centre by 0.1 eV, or by 0.3 for an early metal's d and 0.7 for a metal's p."}, "notes": ["Our DFT code projects the states on free atoms' orbitals, made orthogonal by Löwdin's method, and our own script averages over energy, so counts and shares are approximate.", "A shell's centre is the mean energy of the middle 80% of its filled states, over all its element's atoms, and its marks are the means around their 10% and 90% points. Its count includes its share of the bonds, so a formally empty shell has one too.", "Energies are from the Fermi level, and states are counted down to −12 eV, or −17 for Zr 4d, Ga 4s and Ga 4p. A shell may have gaps between its marks, so its centre is a mean and needn't be a level. Weight in a distant band can pull a mark far out, and the centre too.", "Densities of states are of both spins, and are converged to about 5%, except beside narrow peaks and in dips. Those at the Fermi level are averaged over about 0.1 eV, so beside a steep edge they take in its tail.", "The rest of the states lies in shells that aren't named, such as most elements' outer s, or in no orbital, as between the atoms. Most metals' empty p shells aren't projected on, so their neighbours' counts and shares take in part of that weight."], "structure": {"cell": {"a": 3.866, "c": 10.286}, "sites": [["Zr", "2a", 0, 0, 0], ["Cu", "4d", 0, 0.5, 0.25], ["Ga", "4e", 0, 0, 0.3852]], "relaxed_in": "r²SCAN", "starting_structure": "a calculated one from the Alexandria database"}, "values": {"filled_shells": {"Zr 4d": {"electrons_per_atom": 3.0, "centre_eV": -1.82, "lower_mark_eV": -5.9, "upper_mark_eV": -0.3}, "Cu 3d": {"electrons_per_atom": 9.7, "centre_eV": -3.34, "lower_mark_eV": -4.3, "upper_mark_eV": -2.3}, "Ga 4s": {"electrons_per_atom": 1.1, "centre_eV": -7.18, "lower_mark_eV": -9.4, "upper_mark_eV": -2.4}, "Ga 4p": {"electrons_per_atom": 2.7, "centre_eV": -3.08, "lower_mark_eV": -6.8, "upper_mark_eV": -0.6}}, "states_at_the_fermi_level_per_eV_per_atom": 0.37, "mean_states_per_eV_per_atom_in_ranges_from_the_fermi_level": {"−1.5 to 0 eV": 0.59, "−0.3 to 0 eV": 0.43, "0 to 0.3 eV": 0.36, "0 to 1.5 eV": 0.27}, "shares_at_the_fermi_level_percent": {"Zr 4d": 51, "Ga 4p": 26, "Cu 3d": 12, "Ga 4s": 4, "the rest": 7}, "states_at_the_fermi_level_per_eV_per_atom_of_its_element": {"Zr 4d": 0.94, "Cu 3d": 0.11, "Ga 4s": 0.033, "Ga 4p": 0.24}}, "ground_state": {"method": "r²SCAN", "program": "our DFT code", "energy_above_hull_meV_per_atom": 45, "magnetic_order": "none"}, "notes_on_the_results": {"notes": ["Within 1.5 eV of the Fermi level the density of states, per eV and atom and averaged over about 0.1 eV, is highest (0.74) at −0.60 eV. Within 1.5 eV of the Fermi level it is lowest (0.17) at +1.35 eV."]}, "run_times": {"this_property": ["Our DFT code, r²SCAN single point with density of states (5 atoms, 10×10×10 k-mesh, 18×18×18 k-mesh for the density of states): 37 s on 4 vCPUs (AMD EPYC)."]}}